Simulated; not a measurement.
{"formula": "Li4GdUO6", "space_group": "C2", "property": "altermagnetism and spin splitting", "method": {"name": "r²SCAN+U (U = 1 eV on uranium)", "program": "dft", "known_error": "Its classing of a given order agreed with a second analysis for all 137 antiferromagnets in our tests, so it is as sure as the calculated order and structure."}, "notes": ["These values belong to the calculated collinear order, which may well not be the real one, and another order would have others.", "The values leave out spin–orbit coupling.", "The remaining notes are on the crystal's structure and ground state.", "The moments on uranium are the spins alone, without the orbital moment, which opposes the spin and is usually as large or larger. The real moments on uranium, and their order, may be quite different, or they may vanish.", "In our tests on UO₂, CeO₂ and CeF₃, the gap in r²SCAN+U was about 1 to 3 eV too narrow (against the measured gaps in Chen and Kaltsoyannis, J. Phys. Chem. C 126, 11426, 2022; Lukens et al., Chemical Science, 2023; and Itoh et al., Journal of Luminescence, 2009).", "With spin–orbit coupling a gap in r²SCAN+U is usually too narrow, so it needn't be nearer the real one than the gap without.", "r²SCAN+U can choose the wrong magnetic order, or give one to a crystal that really has none."], "structure": {"cell": {"a": 5.623, "b": 10.016, "c": 5.248, "beta": 108.85}, "sites": [["Li", "2a", 0, 0, 0], ["Li", "2a", 0, 0.2674, 0], ["Li", "2a", 0, 0.6216, 0], ["Li", "2b", 0, 0.1366, 0.5], ["Gd", "2b", 0, 0.8062, 0.5], ["U", "2b", 0, 0.4742, 0.5], ["O", "4c", 0.2276, 0.3188, 0.7396], ["O", "4c", 0.2326, 0.6336, 0.7512], ["O", "4c", 0.25, 0.4797, 0.2717]], "relaxed_in": "r²SCAN+U (U = 1 eV on uranium)", "starting_structure": "a calculated one from the Open Quantum Materials Database"}, "values": {"is_altermagnet": false, "largest_spin_moment_within_a_sphere_μB": 6.84}, "ground_state": {"method": "r²SCAN+U", "program": "dft", "energy_above_hull_meV_per_atom": 87, "magnetic_order": "antiferromagnetic"}, "notes_on_the_results": {"notes": ["In the calculated order, U spins are opposed in all of the U–U pairs at 5.25 Å and in none at 5.62 Å. In the calculated order, Gd spins are opposed in all of the Gd–Gd pairs at 5.25 Å and in none at 5.62 Å. The real crystal's pattern can be another.", "It isn't an altermagnet, since a translation takes one spin's atoms to the other's, which makes the two spins' bands the same at every k-point. None of the orders that were searched is one."]}}